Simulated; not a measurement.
{"formula": "MnGeO3", "space_group": "Pbca", "property": "sound speeds, the Debye temperature, and rough estimates of the thermal conductivity", "method": {"name": "Christoffel's equation for sound, starting from the crystal as relaxed in BEEF-vdW", "program": "VASP 6.6.1", "in_general": "The elastic constants, from strained cells in the ground state's own method, give the speeds and the Debye temperature. Cahill's model gives the conductivity of a glass, and Slack's formula a rough one for the crystal, with no scattering calculated and the anharmonicity guessed from Poisson's ratio. In our test on 51 measured crystals, with r²SCAN's elastic constants, Slack's was typically off by a factor of 2.6, either way. The ground state's own program gives the stresses. Our own scripts fit the elastic constants to them, and apply the published formulas."}, "structure": {"cell": {"a": 5.56, "b": 19.632, "c": 9.456}, "sites": [["Mn", "8c", 0.1325, 0.1237, 0.1493], ["Mn", "8c", 0.1424, 0.1224, 0.5114], ["Ge", "8c", 0.0487, 0.729, 0.6585], ["Ge", "8c", 0.2029, 0.0271, 0.836], ["O", "8c", 0.0354, 0.6811, 0.1616], ["O", "8c", 0.0559, 0.6888, 0.493], ["O", "8c", 0.1102, 0.554, 0.6864], ["O", "8c", 0.18, 0.5694, 0.9834], ["O", "8c", 0.167, 0.1939, 0.7207], ["O", "8c", 0.2006, 0.5634, 0.3386]], "relaxed_in": "BEEF-vdW", "starting_structure": "a calculated one from the Materials Project"}, "values": {"longitudinal_sound_speed_of_a_polycrystal_in_km/s": null, "shear_sound_speed_of_a_polycrystal_in_km/s": null, "Debye_mean_of_the_sound_speeds_in_km/s": null, "highest_sound_speed_in_any_direction_in_km/s": null, "lowest_sound_speed_in_any_direction_in_km/s": null, "acoustic_impedance_of_a_polycrystal_in_MRayl": null, "Debye_temperature_from_the_elastic_constants_in_K": null, "least_lattice_thermal_conductivity_at_300_K_by_Cahill's_model_in_W/(m_K)": null, "lattice_thermal_conductivity_at_300_K_by_Slack's_formula_in_W/(m_K)": null}, "notes_on_the_results": {"notes": ["Sound, from the elastic constants by VASP's BEEF-vdW: not settled, since a strained cell's calculation failed."]}, "run_times": {"this_calculation": ["The learned potential PET-OMat, finite-difference Hessian to precondition DFT's relaxation, 2 runs (80 atoms): 41 to 42 s each on 4 vCPUs (AMD EPYC).", "VASP, BEEF-vdW relaxation in a fixed cell for the elastic constants, unfinished (80 atoms, 64 k-points, spin-polarised): 10 h on 32 vCPUs (AMD EPYC).", "Together these used 320 vCPU-hours."]}}